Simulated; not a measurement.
{"formula": "Li2SeO4·H2O", "space_group": "P2_1", "property": "lattice thermal conductivity", "of": {"temperature_K": 300}, "method": {"name": "the phonons' Boltzmann equation with three-phonon, four-phonon and isotope scattering, and wave-like tunnelling between branches, on forces from r²SCAN", "program": "The DFT code, phono3py 4.13 and FourPhonon 1.3, with our own scripts for the force constants", "known_error": "In our tests near 300 K, some in PBEsol, crystals that were too anharmonic for this method or had imaginary modes came out at 0.3 to 4 times the measured value."}, "notes": ["An element's sites are numbered in the order in which the structure lists them.", "Wavevectors q are in the reciprocal axes of the conventional cell.", "The remaining notes are on the crystal's structure and ground state.", "The gap in r²SCAN is typically 20 to 30% too narrow, by our tests."], "caution": "Some of these results are doubtful; see the notes after them.", "values": {"conductivity_W_per_m_K": null}, "structure": {"cell": {"a": 5.588, "b": 4.98, "c": 8.411, "beta": 107.28}, "sites": [["Li", "2a", 0.0607, 0, 0.3975], ["Li", "2a", 0.1843, 0.5114, 0.003], ["H", "2a", 0.4574, 0.8762, 0.3215], ["H", "2a", 0.5086, 0.115, 0.4509], ["Se", "2a", 0.2175, 0.012, 0.7924], ["O", "2a", 0.0542, 0.1336, 0.6107], ["O", "2a", 0.109, 0.1399, 0.9379], ["O", "2a", 0.1795, 0.6835, 0.7894], ["O", "2a", 0.4085, 0.9549, 0.4133], ["O", "2a", 0.4884, 0.5957, 0.1738]], "relaxed_in": "r²SCAN", "starting_structure": "a measured one from the Crystallography Open Database"}, "ground_state": {"method": "r²SCAN", "program": "dft", "energy_above_hull_meV_per_atom": 2, "magnetic_order": "none"}, "notes_on_the_results": {"notes": ["The conductivity isn't settled, since the calculation gives its phonons a mean width of 16.6% of their frequencies, counting none as over 100%, which is too wide for the method, whose limit is 8%. That width may be the method's error, since the crystal has stiff bonds, with phonons up to 3675 cm⁻¹, and where such bonds swing, as in a molecular ion, this method can overstate four-phonon scattering. Without four-phonon scattering, whose calculated rates are unsure once they are so high, the mean width would be 3.4%. The fitted force constants give no imaginary phonon.", "The solution itself came to 2.01 W/(m K), as a mean over directions. That and the figures below may be far off, and count as no values. In our tests, crystals that were too anharmonic mostly came out at 0.4 to 0.9 times their measured conductivities, but CuI at 4 times. The force constants were fitted to the forces in 142 randomly displaced supercells, with Born charges found by perturbation theory with r²SCAN.", "By direction, the solution came to 1.68 W/(m K) along a, 2.34 along b and 2.04 along c.", "The heat capacity is 2.36 MJ/(m³ K). In displacements as large as classical thermal motion's, the cubic forces are 20% of the harmonic ones. The strongest bonds set that figure, which says little of a loosely held atom. Over all the modes, most of which carry little heat, the phonons' widths are on average 16.6% of their frequencies, and would be 3.4% without four-phonon scattering. Four-phonon collisions make 33% of the scattering of those that carry the heat.", "Half of the heat is carried by phonons below 37 cm⁻¹, and nine tenths below 107, in a spectrum that reaches 3675 and whose widest gap runs from 1602 to 3539. Half is carried by free paths of over 19 nm, in modes that hold 0.48% of the heat capacity. Half is carried by phonons that are faster than 2.4 km/s, and half by those that live longer than 7.6 ps. These medians follow whichever modes still carry the heat, so more scattering can raise them.", "By frequency, in steps of 25 cm⁻¹ from zero, the shares of the heat are 20, 46, 19, 4, 2, 1, 0, 1 and 1%, with 5% above 225. By branch, counted from the lowest at each wavevector, the first 6 carry 29, 39, 17, 2, 1 and 1%, and the other 54 together 11%.", "These are the 8 modes with the largest shares of the heat on this mesh of 315 wavevectors, each with its number of equivalent wavevectors, its frequency, speed and lifetime, and their joint share: branch 2 at q = (0, 0, 1/5), ×2, 26 cm⁻¹, 3.1 km/s, 23 ps, 4.2%; branch 2 at q = (0, 1/9, 0), ×2, 24 cm⁻¹, 3.2 km/s, 24 ps, 4.0%; branch 2 at q = (1/7, 0, 0), ×2, 24 cm⁻¹, 2.6 km/s, 26 ps, 3.6%; branch 3 at q = (1/7, 0, 0), ×2, 37 cm⁻¹, 4.0 km/s, 11 ps, 3.6%; branch 1 at q = (1/7, 0, −1/5), ×2, 23 cm⁻¹, 2.3 km/s, 31 ps, 3.4%; branch 2 at q = (0, 1/9, 1/5), ×4, 30 cm⁻¹, 2.7 km/s, 13 ps, 3.0%; branch 2 at q = (1/7, 1/9, 0), ×4, 33 cm⁻¹, 2.8 km/s, 12 ps, 3.0%; branch 1 at q = (0, 0, 1/5), ×2, 19 cm⁻¹, 2.4 km/s, 26 ps, 2.8%. The modes nearest Γ also stand for the longer waves that the mesh misses, so their shares, and those of the lowest frequencies, depend on the mesh. The four-phonon rates are sampled at random, so the lifetime and share of a mode that is scattered mostly that way can be far off.", "It would be 38% higher without four-phonon scattering, the same with one isotope of each element, and the same by relaxation times, which treat every collision as resisting the flow. Tunnelling between modes gives 43% of it, or 0.86 W/(m K), which is left out of the shares of the heat above. Our own correction for the longest sound waves, which phono3py's mesh samples poorly, gives 12% of the conductivity. In grains of 100 nm, whose walls scatter every phonon, it is 1.75 W/(m K), or 87% as much. That includes 0.86 W/(m K) of tunnelling, which was calculated again with the walls' scattering added to the modes' widths. Of the heat in those grains, tunnelling aside, half is carried below 46 cm⁻¹ and nine tenths below 144, and the lowest three branches carry 81%. With tunnelling, the conductivity within such a grain is 1.44 W/(m K) along a, 2.11 along b and 1.73 along c. Tunnelling isn't calculated again for the mean values without four-phonon scattering and with one isotope of each element, but is held at 0.86 W/(m K).", "By the fitted force constants, the lowest optical mode at Γ is 75 cm⁻¹, with 59% of its kinetic energy on O (20% on O4 and 19% on O2) and 34% on Se; and the lowest mode of the waves that double the cell, at q = (0, 0, 1/2), is 41 cm⁻¹, moving the atoms mostly along a, with 50% of its kinetic energy on Se and 44% on O (16% on O2 and 12% on O5). A mode can be low because its atoms are heavy, so these shares needn't show which atom is held most loosely.", "At 300 K its phonons are strongly damped. Heat then also shifts their frequencies, which is left out, and can change the value by a third or more. The widths and the four-phonon share may be too high, and the conductivity too low, since the crystal has stiff bonds, with phonons up to 3675 cm⁻¹, and where such bonds swing, as in a molecular ion, this method can overstate four-phonon scattering. Hydrogen's zero-point motion is large, and its effect on the force constants is left out. In our test, r²SCAN gave LiH 1.5 times its measured conductivity, and NaH 3 times a pressed pellet's.", "A separate calculation of its harmonic spectrum, by frozen waves, found no imaginary mode at its own wavevectors."]}, "run_times": {"this_property": ["Drawing of randomly displaced supercells: 4 s on 4 vCPUs (AMD EPYC).", "r²SCAN single point, 136 runs: from 5 s (80 atoms, 4 k-points) to 16 s (100 atoms, 2×2×2 k-mesh) on 16 vCPUs (AMD EPYC), summing to 22 min.", "r²SCAN single point, 10 runs: from 11 s to 22 s (both of those: 60 atoms, 6 k-points) on 4 vCPUs (AMD EPYC), summing to 2.7 min.", "r²SCAN DFPT permittivity and Born charges with their ground state (20 atoms, 48 k-points, further k-points of its own for the field's response): 13 s on 16 vCPUs (AMD EPYC).", "phono3py and FourPhonon, phonon Boltzmann transport with three-phonon scattering and randomly sampled four-phonon processes, after a fit of force constants to given forces (20 atoms, 315 three-phonon q-points): 7.9 min on 16 vCPUs (AMD EPYC).", "Together these used 8.1 vCPU-hours."]}}